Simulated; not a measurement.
{"material": "amorphous In₂₀Ge₁₀As₆Se₆₄", "nominal_atomic_percent": {"As": 6.0, "Ge": 10.0, "In": 20.0, "Se": 64.0}, "how_its_cells_were_made": "A learned potential (a NEP) cooled 6 melts of about 100 atoms (starting temperature 1200 K) at 0.7 to 2.1 K/ps, under 0.3 GPa, and another, PET-MAD, annealed them. VASP, in r²SCAN+rVV10 without spin, then relaxed each glass's atoms and volume at 0 K. The melts were cooled under a load, which was chosen to bring six trial glasses near their measured densities. So fast a quench leaves more disorder than a real glass has, and the composition may really crystallise or unmix.", "cell": "Number 5 of 6. One cell's values scatter about the glass's.", "atoms_in_the_cell": {"As": 6, "Ge": 10, "In": 20, "Se": 64}, "structure": {"method": "A learned potential's quench, last relaxed in r²SCAN+rVV10 by our DFT code.", "cubic_cell_side_angstrom": 14.162, "positions_angstrom": {"As": [[11.5, 14.1, 10.72], [10.6, 5.16, 10.36], [7.17, 12.99, 13.44], [3.56, 8.45, 3.55], [12.9, 13.56, 2.8], [8.14, 3.84, 12.59]], "Ge": [[1.7, 1.39, 10.87], [13.81, 5.69, 0.99], [1.0, 2.55, 2.53], [3.09, 5.23, 1.21], [8.72, 10.22, 5.72], [14.09, 0.49, 13.94], [12.09, 8.17, 13.01], [6.18, 9.4, 8.23], [8.07, 1.72, 1.07], [6.98, 7.77, 3.85]], "In": [[6.77, 6.56, 10.07], [12.51, 2.63, 7.32], [6.47, 4.75, 2.6], [12.01, 12.51, 5.94], [4.34, 10.62, 0.6], [2.79, 8.42, 8.3], [11.99, 5.85, 5.16], [0.04, 5.99, 7.87], [14.06, 8.64, 10.48], [3.86, 13.05, 11.95], [5.51, 9.79, 11.55], [5.31, 0.99, 6.0], [2.71, 12.72, 3.99], [6.3, 6.99, 13.79], [1.63, 13.98, 7.41], [11.95, 11.66, 13.02], [7.88, 3.53, 8.25], [13.93, 9.24, 6.41], [4.21, 2.97, 8.5], [7.39, 12.97, 3.62]], "Se": [[1.59, 6.67, 9.9], [13.53, 10.95, 4.58], [9.99, 2.67, 6.55], [5.63, 9.69, 3.38], [11.85, 7.45, 3.14], [4.25, 10.44, 9.11], [5.1, 13.09, 0.51], [5.21, 0.4, 8.65], [8.85, 10.84, 3.47], [1.44, 5.08, 13.7], [8.03, 0.24, 5.81], [6.88, 1.26, 13.18], [0.14, 8.99, 13.03], [7.77, 9.16, 9.96], [9.1, 5.86, 8.54], [0.71, 0.61, 4.04], [2.73, 4.07, 3.27], [6.31, 12.43, 11.18], [12.17, 0.9, 1.11], [5.21, 6.24, 4.35], [4.96, 14.08, 3.61], [8.49, 6.26, 12.38], [14.08, 7.59, 2.41], [3.05, 10.62, 12.48], [13.16, 0.11, 7.74], [12.29, 11.96, 10.41], [1.72, 7.49, 6.08], [2.42, 10.59, 2.44], [11.53, 8.12, 10.69], [0.64, 10.28, 8.65], [9.66, 2.95, 10.9], [7.24, 2.42, 3.18], [1.8, 3.32, 9.57], [9.85, 4.4, 4.96], [1.92, 1.51, 0.65], [14.0, 4.22, 5.88], [9.47, 3.54, 0.46], [3.13, 7.62, 1.29], [4.71, 7.24, 11.68], [12.66, 4.18, 9.48], [8.63, 7.85, 5.59], [7.46, 0.95, 9.24], [10.72, 9.71, 0.01], [8.93, 13.8, 1.67], [6.66, 9.59, 14.02], [6.62, 10.96, 6.55], [5.19, 4.53, 0.28], [13.66, 1.68, 11.91], [10.36, 10.98, 7.28], [5.93, 3.56, 6.45], [13.13, 3.8, 2.33], [1.8, 13.36, 9.98], [11.23, 0.16, 4.28], [0.21, 12.35, 13.83], [3.63, 1.44, 12.19], [5.38, 7.23, 7.73], [2.76, 11.93, 6.39], [2.77, 1.89, 6.34], [8.65, 13.5, 7.93], [10.37, 13.82, 12.73], [8.07, 6.76, 1.98], [6.02, 3.96, 10.22], [12.12, 7.52, 7.26], [11.91, 5.89, 13.75]]}}, "density": {"method": "The volume that VASP's r²SCAN+rVV10 gave after the learned potential's quench.", "known_error": "It was about 4% under the measured density in 32 chalcogenide glasses and films.", "g_per_cm3": 4.98}, "thermal_conductivity": {"method": "Calculated by the harmonic theory of Allen and Feldman, in r²SCAN+rVV10 without spin, by our plane-wave PAW DFT code. That relaxed the cell's atoms again at its volume, to 0.003 eV/Å, and found its force constants by perturbation theory, at 300 eV and Γ. They were interpolated to 4×4×4 wavevectors, with the long-ranged forces of the Born charges. A mode's diffusivity sums its couplings to the others by the heat flux, and we gave that sum's delta function a Gaussian's standard deviation of 0.41 meV, which is four spacings of the lower half of the modes. The modes have Bose–Einstein statistics, and the structure is frozen at every temperature. Anharmonicity, the long free paths of sound waves, any electrons' heat and a film's interfaces are left out.", "known_error": "It usually reads low, and it failed its check on changes. For about 35 chalcogenide glasses and films at room temperature, it gave a median of about 0.75 of the measured value, and 0.6 to 1.15 for eight in ten. Most bulk selenides read about 0.7, as did Ge₂Sb₂Te₅, the best-measured film, while one laboratory's films and two Te-rich glasses mostly read high. It followed the changes among bulk Ge–Ga–Se glasses, but among like tellurides it did worse than assuming none. Other temperatures are unchecked, and many such glasses soften or crystallise below 600 K.", "at_300_k_w_per_m_k": 0.173, "along_x_y_and_z_at_300_k_w_per_m_k": [0.149, 0.196, 0.175], "by_temperature_w_per_m_k": {"100 K": 0.153, "150 K": 0.165, "200 K": 0.169, "250 K": 0.172, "300 K": 0.173, "400 K": 0.175, "500 K": 0.175, "600 K": 0.176}}, "dielectric_response": {"method": "Perturbation theory in r²SCAN+rVV10 by our DFT code, on one shifted k-point, with the ions' part from the harmonic modes at Γ. One soft mode can dominate that part in a cell.", "known_error": "These weren't checked against measurements, and defect levels in a quenched cell's gap can inflate them. In 99 chalcogenide cells the electronic constant was a median 6% above that of a method in VASP, and the static one 9%.", "electronic_dielectric_constant": 7.7, "static_dielectric_constant": 13.7, "mean_born_charges_e": {"As": 2.41, "Ge": 2.51, "In": 2.97, "Se": -1.55}}, "notes_on_the_results": {"remarks": ["1 of the 6 melts showed Bragg peaks at first, and ended amorphous only when cooled again, faster."]}, "run_times": ["r²SCAN+rVV10 relaxation, perturbation theory with a field and Allen–Feldman sums in our DFT code (100 atoms): 1,131 s on 16 vCPUs (AMD EPYC)."]}